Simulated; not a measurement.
{"formula": "Cr2Rh5Ir", "space_group": "Amm2", "property": "altermagnetism and spin splitting", "method": {"name": "r²SCAN", "program": "dft", "known_error": "Its classing of a given order agreed with a second analysis for all 137 antiferromagnets in our tests, so it is as sure as the calculated order and structure."}, "notes": ["The values leave out spin–orbit coupling.", "The remaining notes are on the crystal's structure and ground state.", "r²SCAN puts the magnetic metals Cr, Fe and Co too low in energy beside many of their compounds, so one that has been made can seem unstable, most of all where that element is among its competing phases.", "r²SCAN can give a metal moments that are too large, or that the real one lacks, and can choose the wrong order."], "caution": "The crystal's structure or ground state is in some doubt; see the notes after the results.", "values": {"is_altermagnet": false, "largest_spin_moment_within_a_sphere_μB": 2.49}, "structure": {"cell": {"a": 4.297, "b": 5.388, "c": 9.357}, "sites": [["Cr", "2a", 0, 0, 0], ["Cr", "2b", 0.5, 0, 0.3349], ["Rh", "2a", 0, 0, 0.4994], ["Rh", "4d", 0, 0.2475, 0.2514], ["Rh", "4e", 0.5, 0.2479, 0.0838], ["Ir", "2b", 0.5, 0, 0.8358]], "relaxed_in": "r²SCAN", "starting_structure": "a calculated one from the Open Quantum Materials Database"}, "ground_state": {"method": "r²SCAN", "program": "dft", "energy_above_hull_meV_per_atom": 25, "magnetic_order": "antiferromagnetic"}, "notes_on_the_results": {"notes": ["In the calculated order, spins are opposed in half of the Cr1–Cr2 pairs at 3.78 Å and in half at 3.80 Å. An element's sites are numbered as they come in the structure. The real crystal's pattern can be another.", "It isn't an altermagnet, since a translation takes one spin's atoms to the other's, which makes the two spins' bands the same at every k-point. None of the orders that were searched is one.", "The remaining notes are on the crystal's structure and ground state.", "In its magnetic order, a distortion shifts atoms by up to 0.02 Å, which is averaged out in the structure that is given."]}}